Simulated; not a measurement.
{"formula": "SrAsH", "space_group": "R3m", "property": "refractive index and optical absorption", "method": {"name": "r²SCAN by independent particles, moved to HSE06's gap, without excitons, local fields, phonons or spin–orbit coupling", "program": "dft", "known_error": "In our tests on 54 crystals with direct gaps over 1.2 eV, it missed the refractive index measured below the gap by 3% on average, while Abbe numbers were about a quarter too high, and absorption near the edge was often only half the measured."}, "notes": ["The onsets share the error of HSE06's gap. In our tests on 150 semiconductors to which it gave 1 to 4 eV, HSE06 missed the measured gap by 0.3 eV on average, and was up to about 1 eV too narrow in ionic ones.", "Coordinates of k are in the reciprocal axes of the conventional cell."], "caution": "Some of these results are doubtful; see the notes after them.", "values": {"refractive_index_at_long_wavelengths": 2.47, "electronic_permittivity": 6.12, "refractive_index_at_589_nm": 2.81, "refractive_index_at_589_nm_by_polarisation": {"across c": 2.86, "along c": 2.7}, "birefringence_at_long_wavelengths": 0.062, "birefringence_at_589_nm": 0.156, "abbe_number": null, "onset_of_direct_absorption_at_1_per_μm_eV": 2.43, "onset_above_band_gap_eV": 1.1, "onset_of_direct_absorption_at_10_per_μm_eV": 2.61, "direct_absorption_at_589_nm_per_μm": 0, "efficiency_of_an_ideal_solar_cell_0.5_μm_thick_by_direct_absorption_percent": 6.4}, "structure": {"cell": {"a": 4.764, "c": 10.241}, "sites": [["Sr", "3a", 0, 0, 0], ["As", "3a", 0, 0, 0.4996], ["H", "3a", 0, 0, 0.6498]], "relaxed_in": "r²SCAN", "starting_structure": "a calculated one from the Alexandria database"}, "ground_state": {"method": "r²SCAN", "program": "dft", "energy_above_hull_meV_per_atom": 0, "magnetic_order": "none"}, "notes_on_the_results": {"notes": ["Every transition is moved up by 0.43 eV, which makes the least direct gap 2.43 eV, as in HSE06. The band gap in HSE06 is 1.33 eV, and without phonons nothing is absorbed between the two.", "The transition across r²SCAN's least direct gap, at the zone-boundary point k = (0, 0.5, 1), is allowed: its Kane energy 2|p|²/m is 1.66 eV, as a mean over polarisations (2.5 across c and 0.00 along c). Another strong transition lies only 0.11 eV higher, and isn't counted.", "Some polarisation reaches 1 per μm at 2.43 eV, and at 2.52 eV all of them do, a spread of 0.09 eV. By axis, it is first reached at 2.43 eV across c and 2.52 eV along c.", "Up to 9 eV, the mean ε₂, smoothed by 0.1 eV, has peaks of 7.1 at 3.5 eV and 8.0 at 6.6 eV.", "The mean index rises by 0.5502 from 656 to 486 nm, for an Abbe number of 3.3, which doesn't count, since the crystal absorbs at or near those wavelengths.", "Sunlight (AM1.5G) offers 35.2 mA/cm² above the band gap of 1.33 eV, of which a film 500 nm thick on a mirror, with no reflection at its front, absorbs 7.0 by direct transitions. With only the radiative loss of a perfect absorber with that gap, a film's efficiency would be 6.4%. With so indirect a gap a real film also absorbs with a phonon's help, as silicon does, and could be far more efficient.", "Spin–orbit coupling, which is left out, narrows the least direct gap by 0.08 eV, and may move the onsets by as much.", "The remaining notes are on the crystal's structure and ground state.", "At its size, the gap in r²SCAN is typically 20 to 40% too narrow, by our tests, and can be under half the real one."]}, "run_times": {"this_property": ["HSE06 single point (3 atoms, 6×6×6 k-mesh): 4 s on 16 vCPUs (AMD EPYC).", "r²SCAN single point with independent-particle optics (3 atoms, 7×7×7 k-mesh, 32 bands, k·p interpolation between the k-points): 12 s on 4 vCPUs (AMD EPYC).", "r²SCAN single point with independent-particle optics (3 atoms, 7×7×7 k-mesh, 1 k-point for the optics, 11 empty bands): 5 s on 4 vCPUs (AMD EPYC).", "Together these used 2.2 vCPU-minutes."]}}